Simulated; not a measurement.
{"series": "Responses to fields and strains: ZrO2 with 4 Si on cation sites, in a cell of 32 formula units, stress-free", "what_changes": "the dopants' arrangement", "about": "These values are gathered from the members' own records, and the series may have further members that aren't given here. A pair of members is compared in the methods that have both. The methods disagree on it if two put it in opposite orders, each by more than any stated margin, and it's otherwise too close to tell if one is within that margin. Signs are counted likewise. A percentage is null where the mean size is within the margin. Agreement between methods doesn't show that they're right.", "quantities": [{"quantity": "the polar phase's mean static permittivity", "methods_and_checks": ["DFT, for one domain at 0 K, from structures that the learned potential PET-MAD proposed. Each functional has its own relaxations. Against measurements, the static permittivity of stress-free cells in r²SCAN+rVV10 had errors of −31 to +145% (8 values) in HfO2 and its alloys and −11 to +27% (6 values) in ZrO2 and its alloys."], "members": [{"member": "in quasi-random arrangement 1", "note": "No value in r²SCAN+rVV10. It relaxed to a structure nearer to the tetragonal phase."}, {"member": "in quasi-random arrangement 2", "note": "In every method the polar cell lies 26 to 32% of the way from the pure phase to the tetragonal phase, so its piezoelectric constants can be far from an undistorted one's.", "r²SCAN+rVV10": 25.2, "r²SCAN": 26.1, "PBEsol": 26.7, "LDA": 25.5, "HSE06": 25.6}, {"member": "in quasi-random arrangement 3", "note": "No value in r²SCAN+rVV10. It relaxed to a structure nearer to the tetragonal phase."}, {"member": "clustered on neighbouring sites", "note": "No value in r²SCAN+rVV10. It relaxed to a structure nearer to the tetragonal phase."}, {"member": "filling adjacent cation planes in turn, normal to the polar phase's a axis", "r²SCAN+rVV10": 27.3, "r²SCAN": 28.1, "PBEsol": 28.5, "LDA": 28.3, "HSE06": 26.8}, {"member": "filling adjacent cation planes in turn, normal to the polar phase's b axis", "note": "No value in r²SCAN+rVV10. It relaxed to a structure nearer to the tetragonal phase."}, {"member": "filling adjacent cation planes in turn, normal to the polar phase's c axis", "note": "No value in r²SCAN+rVV10. It relaxed to a structure nearer to the tetragonal phase."}], "agreement": {"margin": 0.3, "all methods": {"on_each_member's_sign": {"agree": 2, "disagree": 0}, "on_each_pair's_order": {"agree": 1, "disagree": 0}}, "r²SCAN against r²SCAN+rVV10": {"on_each_member's_sign": {"agree": 2, "disagree": 0}, "on_each_pair's_order": {"agree": 1, "disagree": 0}, "mean_difference": 0.85, "mean_absolute_difference_as_percent_of_the_mean_size": 3.2, "mean_absolute_difference_in_changes_between_members_as_percent_of_their_mean_size": 4.8}, "PBEsol against r²SCAN+rVV10": {"on_each_member's_sign": {"agree": 2, "disagree": 0}, "on_each_pair's_order": {"agree": 1, "disagree": 0}, "mean_difference": 1.35, "mean_absolute_difference_as_percent_of_the_mean_size": 5.1, "mean_absolute_difference_in_changes_between_members_as_percent_of_their_mean_size": 14.3}, "LDA against r²SCAN+rVV10": {"on_each_member's_sign": {"agree": 2, "disagree": 0}, "on_each_pair's_order": {"agree": 1, "disagree": 0}, "mean_difference": 0.65, "mean_absolute_difference_as_percent_of_the_mean_size": 2.5, "mean_absolute_difference_in_changes_between_members_as_percent_of_their_mean_size": 33.3}, "HSE06 against r²SCAN+rVV10": {"on_each_member's_sign": {"agree": 2, "disagree": 0}, "on_each_pair's_order": {"agree": 1, "disagree": 0}, "mean_difference": -0.05, "mean_absolute_difference_as_percent_of_the_mean_size": 1.7, "mean_absolute_difference_in_changes_between_members_as_percent_of_their_mean_size": 42.9}}}, {"quantity": "the polar phase's e33, in C/m²", "methods_and_checks": ["DFT, for one domain at 0 K, from structures that the learned potential PET-MAD proposed. Each functional has its own relaxations. Signs are for an axis along the polarisation, as counted from the fluorite structure. This quantity wasn't checked against measurements in HfO2 or ZrO2."], "members": [{"member": "in quasi-random arrangement 1", "note": "No value in r²SCAN+rVV10. It relaxed to a structure nearer to the tetragonal phase."}, {"member": "in quasi-random arrangement 2", "note": "In every method the polar cell lies 26 to 32% of the way from the pure phase to the tetragonal phase, so its piezoelectric constants can be far from an undistorted one's.", "r²SCAN+rVV10": -1.3, "r²SCAN": -1.32, "PBEsol": -1.4, "LDA": -1.57, "HSE06": -1.52}, {"member": "in quasi-random arrangement 3", "note": "No value in r²SCAN+rVV10. It relaxed to a structure nearer to the tetragonal phase."}, {"member": "clustered on neighbouring sites", "note": "No value in r²SCAN+rVV10. It relaxed to a structure nearer to the tetragonal phase."}, {"member": "filling adjacent cation planes in turn, normal to the polar phase's a axis", "r²SCAN+rVV10": -1.54, "r²SCAN": -1.28, "PBEsol": -1.45, "LDA": -2.02, "HSE06": -1.14}, {"member": "filling adjacent cation planes in turn, normal to the polar phase's b axis", "note": "No value in r²SCAN+rVV10. It relaxed to a structure nearer to the tetragonal phase."}, {"member": "filling adjacent cation planes in turn, normal to the polar phase's c axis", "note": "No value in r²SCAN+rVV10. It relaxed to a structure nearer to the tetragonal phase."}], "agreement": {"margin": 0.015, "all methods": {"on_each_member's_sign": {"agree": 2, "disagree": 0}, "on_each_pair's_order": {"agree": 0, "disagree": 1}}, "r²SCAN against r²SCAN+rVV10": {"on_each_member's_sign": {"agree": 2, "disagree": 0}, "on_each_pair's_order": {"agree": 0, "disagree": 1}, "mean_difference": 0.12, "mean_absolute_difference_as_percent_of_the_mean_size": 9.9, "mean_absolute_difference_in_changes_between_members_as_percent_of_their_mean_size": 116.7}, "PBEsol against r²SCAN+rVV10": {"on_each_member's_sign": {"agree": 2, "disagree": 0}, "on_each_pair's_order": {"agree": 1, "disagree": 0}, "mean_difference": -0.005, "mean_absolute_difference_as_percent_of_the_mean_size": 6.7, "mean_absolute_difference_in_changes_between_members_as_percent_of_their_mean_size": 79.2}, "LDA against r²SCAN+rVV10": {"on_each_member's_sign": {"agree": 2, "disagree": 0}, "on_each_pair's_order": {"agree": 1, "disagree": 0}, "mean_difference": -0.375, "mean_absolute_difference_as_percent_of_the_mean_size": 26.4, "mean_absolute_difference_in_changes_between_members_as_percent_of_their_mean_size": 87.5}, "HSE06 against r²SCAN+rVV10": {"on_each_member's_sign": {"agree": 2, "disagree": 0}, "on_each_pair's_order": {"agree": 0, "disagree": 1}, "mean_difference": 0.09, "mean_absolute_difference_as_percent_of_the_mean_size": 21.8, "mean_absolute_difference_in_changes_between_members_as_percent_of_their_mean_size": 258.3}}}, {"quantity": "the polar phase's d33 with its plane clamped, in pm/V", "methods_and_checks": ["DFT, for one domain at 0 K, from structures that the learned potential PET-MAD proposed. Each functional has its own relaxations. Signs are for an axis along the polarisation, as counted from the fluorite structure. This quantity wasn't checked against measurements in HfO2 or ZrO2."], "members": [{"member": "in quasi-random arrangement 1", "note": "No value in r²SCAN+rVV10. It relaxed to a structure nearer to the tetragonal phase."}, {"member": "in quasi-random arrangement 2", "note": "In every method the polar cell lies 26 to 32% of the way from the pure phase to the tetragonal phase, so its piezoelectric constants can be far from an undistorted one's.", "r²SCAN+rVV10": -3.88, "r²SCAN": -4.03, "PBEsol": -4.54, "LDA": -4.94, "HSE06": -4.76}, {"member": "in quasi-random arrangement 3", "note": "No value in r²SCAN+rVV10. It relaxed to a structure nearer to the tetragonal phase."}, {"member": "clustered on neighbouring sites", "note": "No value in r²SCAN+rVV10. It relaxed to a structure nearer to the tetragonal phase."}, {"member": "filling adjacent cation planes in turn, normal to the polar phase's a axis", "r²SCAN+rVV10": -4.21, "r²SCAN": -3.5, "PBEsol": -4.11, "LDA": -5.53, "HSE06": -3.03}, {"member": "filling adjacent cation planes in turn, normal to the polar phase's b axis", "note": "No value in r²SCAN+rVV10. It relaxed to a structure nearer to the tetragonal phase."}, {"member": "filling adjacent cation planes in turn, normal to the polar phase's c axis", "note": "No value in r²SCAN+rVV10. It relaxed to a structure nearer to the tetragonal phase."}], "agreement": {"margin": 0.05, "all methods": {"on_each_member's_sign": {"agree": 2, "disagree": 0}, "on_each_pair's_order": {"agree": 0, "disagree": 1}}, "r²SCAN against r²SCAN+rVV10": {"on_each_member's_sign": {"agree": 2, "disagree": 0}, "on_each_pair's_order": {"agree": 0, "disagree": 1}, "mean_difference": 0.28, "mean_absolute_difference_as_percent_of_the_mean_size": 10.6, "mean_absolute_difference_in_changes_between_members_as_percent_of_their_mean_size": 260.6}, "PBEsol against r²SCAN+rVV10": {"on_each_member's_sign": {"agree": 2, "disagree": 0}, "on_each_pair's_order": {"agree": 0, "disagree": 1}, "mean_difference": -0.28, "mean_absolute_difference_as_percent_of_the_mean_size": 9.4, "mean_absolute_difference_in_changes_between_members_as_percent_of_their_mean_size": 230.3}, "LDA against r²SCAN+rVV10": {"on_each_member's_sign": {"agree": 2, "disagree": 0}, "on_each_pair's_order": {"agree": 1, "disagree": 0}, "mean_difference": -1.19, "mean_absolute_difference_as_percent_of_the_mean_size": 29.4, "mean_absolute_difference_in_changes_between_members_as_percent_of_their_mean_size": 78.8}, "HSE06 against r²SCAN+rVV10": {"on_each_member's_sign": {"agree": 2, "disagree": 0}, "on_each_pair's_order": {"agree": 0, "disagree": 1}, "mean_difference": 0.15, "mean_absolute_difference_as_percent_of_the_mean_size": 25.5, "mean_absolute_difference_in_changes_between_members_as_percent_of_their_mean_size": 624.2}}}, {"quantity": "the tetragonal phase's mean static permittivity", "methods_and_checks": ["DFT, for one domain at 0 K, from structures that the learned potential PET-MAD proposed. Each functional has its own relaxations. Against measurements, the static permittivity of stress-free cells in r²SCAN+rVV10 had errors of −31 to +145% (8 values) in HfO2 and its alloys and −11 to +27% (6 values) in ZrO2 and its alloys."], "members": [{"member": "in quasi-random arrangement 1", "note": "In every method the tetragonal cell has distorted with the cell's own period, and only 46 to 54% of the Hf and Zr that could have eight bonds keep them. That can halve its permittivity.", "r²SCAN+rVV10": 28.0, "r²SCAN": 28.5, "PBEsol": 30.0, "LDA": 27.3, "HSE06": 27.4}, {"member": "in quasi-random arrangement 2", "note": "In r²SCAN+rVV10, r²SCAN, PBEsol and HSE06 the tetragonal cell has distorted with the cell's own period, and only 64 to 75% of the Hf and Zr that could have eight bonds keep them. That can halve its permittivity.", "r²SCAN+rVV10": 32.9, "r²SCAN": 37.1, "PBEsol": 34.7, "LDA": 30.0, "HSE06": 34.5}, {"member": "in quasi-random arrangement 3", "note": "In every method the tetragonal cell has distorted with the cell's own period, and only 39 to 50% of the Hf and Zr that could have eight bonds keep them. That can halve its permittivity.", "r²SCAN+rVV10": 28.3, "r²SCAN": 29.1, "PBEsol": 30.3, "LDA": 28.6, "HSE06": 28.3}, {"member": "clustered on neighbouring sites", "note": "In every method the tetragonal cell has distorted with the cell's own period, and only 57 to 71% of the Hf and Zr that could have eight bonds keep them. That can halve its permittivity.", "r²SCAN+rVV10": 33.4, "r²SCAN": 34.1, "PBEsol": 36.2, "LDA": 30.0, "HSE06": 31.7}, {"member": "filling adjacent cation planes in turn, normal to the polar phase's a axis", "note": "In every method the tetragonal cell has distorted with the cell's own period, and only 50% of the Hf and Zr that could have eight bonds keep them. That can halve its permittivity.", "r²SCAN+rVV10": 27.6, "r²SCAN": 29.1, "PBEsol": 29.0, "LDA": 26.4, "HSE06": 28.7}, {"member": "filling adjacent cation planes in turn, normal to the polar phase's b axis", "r²SCAN+rVV10": 28.6, "r²SCAN": 31.0, "PBEsol": 30.2, "LDA": 27.9, "HSE06": 29.1}, {"member": "filling adjacent cation planes in turn, normal to the polar phase's c axis", "note": "In r²SCAN+rVV10, r²SCAN, PBEsol and HSE06 the tetragonal cell has distorted with the cell's own period, and only 50 to 64% of the Hf and Zr that could have eight bonds keep them. That can halve its permittivity. The other methods are in a less distorted form.", "r²SCAN+rVV10": 30.9, "r²SCAN": 30.7, "PBEsol": 33.4, "LDA": 30.0, "HSE06": 28.9}], "agreement": {"margin": 0.3, "all methods": {"on_each_member's_sign": {"agree": 7, "disagree": 0}, "on_each_pair's_order": {"agree": 11, "disagree": 4, "too_close_to_tell": 6}}, "r²SCAN against r²SCAN+rVV10": {"on_each_member's_sign": {"agree": 7, "disagree": 0}, "on_each_pair's_order": {"agree": 15, "disagree": 2, "too_close_to_tell": 4}, "mean_difference": 1.41, "mean_absolute_difference_as_percent_of_the_mean_size": 4.9, "mean_absolute_difference_in_changes_between_members_as_percent_of_their_mean_size": 59.7}, "PBEsol against r²SCAN+rVV10": {"on_each_member's_sign": {"agree": 7, "disagree": 0}, "on_each_pair's_order": {"agree": 18, "disagree": 0, "too_close_to_tell": 3}, "mean_difference": 2.01, "mean_absolute_difference_as_percent_of_the_mean_size": 6.7, "mean_absolute_difference_in_changes_between_members_as_percent_of_their_mean_size": 20.8}, "LDA against r²SCAN+rVV10": {"on_each_member's_sign": {"agree": 7, "disagree": 0}, "on_each_pair's_order": {"agree": 16, "disagree": 0, "too_close_to_tell": 5}, "mean_difference": -1.36, "mean_absolute_difference_as_percent_of_the_mean_size": 4.8, "mean_absolute_difference_in_changes_between_members_as_percent_of_their_mean_size": 53.7}, "HSE06 against r²SCAN+rVV10": {"on_each_member's_sign": {"agree": 7, "disagree": 0}, "on_each_pair's_order": {"agree": 14, "disagree": 3, "too_close_to_tell": 4}, "mean_difference": -0.157, "mean_absolute_difference_as_percent_of_the_mean_size": 3.6, "mean_absolute_difference_in_changes_between_members_as_percent_of_their_mean_size": 58.7}}}, {"quantity": "the monoclinic phase's mean static permittivity", "methods_and_checks": ["DFT, for one domain at 0 K, from structures that the learned potential PET-MAD proposed. Each functional has its own relaxations. Against measurements, the static permittivity of stress-free cells in r²SCAN+rVV10 had errors of −31 to +145% (8 values) in HfO2 and its alloys and −11 to +27% (6 values) in ZrO2 and its alloys."], "members": [{"member": "in quasi-random arrangement 1", "note": "In r²SCAN+rVV10, r²SCAN and HSE06 the monoclinic cell lies 25 to 35% of the way from the pure phase to the polar phase or the tetragonal phase, so its permittivity can be far from an undistorted one's. Of two searches for the stress-free monoclinic phase, before any neutral vacancy was added, the less distorted cell was kept, which lay 35% of the way to another phase or variant. The other, at 41%, was 3 meV per formula unit lower in r²SCAN+rVV10.", "r²SCAN+rVV10": 21.7, "r²SCAN": 21.8, "PBEsol": 21.1, "LDA": 19.7, "HSE06": 21.2}, {"member": "in quasi-random arrangement 2", "note": "In r²SCAN+rVV10 and r²SCAN the monoclinic cell lies 25 to 26% of the way from the pure phase to the polar phase, so its permittivity can be far from an undistorted one's.", "r²SCAN+rVV10": 18.8, "r²SCAN": 19.0, "PBEsol": 19.5, "LDA": 19.6, "HSE06": 18.3}, {"member": "in quasi-random arrangement 3", "note": "In every method the monoclinic cell lies 30 to 37% of the way from the pure phase to the tetragonal phase, so its permittivity can be far from an undistorted one's.", "r²SCAN+rVV10": 20.0, "r²SCAN": 19.9, "PBEsol": 22.2, "LDA": 20.1, "HSE06": 19.1}, {"member": "clustered on neighbouring sites", "note": "In r²SCAN+rVV10 and r²SCAN the monoclinic cell lies 26 to 28% of the way from the pure phase to the tetragonal phase, so its permittivity can be far from an undistorted one's.", "r²SCAN+rVV10": 19.4, "r²SCAN": 19.7, "PBEsol": 20.0, "LDA": 18.9, "HSE06": 19.0}, {"member": "filling adjacent cation planes in turn, normal to the polar phase's a axis", "note": "In r²SCAN+rVV10 the monoclinic cell lies 25% of the way from the pure phase to the tetragonal phase, so its permittivity can be far from an undistorted one's.", "r²SCAN+rVV10": 19.4, "r²SCAN": 19.7, "PBEsol": 19.8, "LDA": 18.8, "HSE06": 19.1}, {"member": "filling adjacent cation planes in turn, normal to the polar phase's b axis", "note": "No value in r²SCAN+rVV10. It relaxed to a structure nearer to the tetragonal phase."}, {"member": "filling adjacent cation planes in turn, normal to the polar phase's c axis", "note": "In every method the monoclinic cell lies 27 to 32% of the way from the pure phase to the tetragonal phase, so its permittivity can be far from an undistorted one's.", "r²SCAN+rVV10": 19.7, "r²SCAN": 19.9, "PBEsol": 20.3, "LDA": 19.7, "HSE06": 19.2}], "agreement": {"margin": 0.2, "all methods": {"on_each_member's_sign": {"agree": 6, "disagree": 0}, "on_each_pair's_order": {"agree": 3, "disagree": 3, "too_close_to_tell": 9}}, "r²SCAN against r²SCAN+rVV10": {"on_each_member's_sign": {"agree": 6, "disagree": 0}, "on_each_pair's_order": {"agree": 9, "disagree": 0, "too_close_to_tell": 6}, "mean_difference": 0.167, "mean_absolute_difference_as_percent_of_the_mean_size": 1.0, "mean_absolute_difference_in_changes_between_members_as_percent_of_their_mean_size": 15.7}, "PBEsol against r²SCAN+rVV10": {"on_each_member's_sign": {"agree": 6, "disagree": 0}, "on_each_pair's_order": {"agree": 13, "disagree": 1, "too_close_to_tell": 1}, "mean_difference": 0.65, "mean_absolute_difference_as_percent_of_the_mean_size": 4.3, "mean_absolute_difference_in_changes_between_members_as_percent_of_their_mean_size": 89.8}, "LDA against r²SCAN+rVV10": {"on_each_member's_sign": {"agree": 6, "disagree": 0}, "on_each_pair's_order": {"agree": 8, "disagree": 3, "too_close_to_tell": 4}, "mean_difference": -0.367, "mean_absolute_difference_as_percent_of_the_mean_size": 3.4, "mean_absolute_difference_in_changes_between_members_as_percent_of_their_mean_size": 100.0}, "HSE06 against r²SCAN+rVV10": {"on_each_member's_sign": {"agree": 6, "disagree": 0}, "on_each_pair's_order": {"agree": 9, "disagree": 0, "too_close_to_tell": 6}, "mean_difference": -0.517, "mean_absolute_difference_as_percent_of_the_mean_size": 2.6, "mean_absolute_difference_in_changes_between_members_as_percent_of_their_mean_size": 19.9}}}]}